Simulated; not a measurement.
{"series": "Al0.75Sc0.25N with 4 La on cation sites, in a cell of 48 formula units, as a film", "what_changes": "the strain", "about": "These values are gathered from the members' own records, and the series may have further members that aren't given here. A pair of members is compared in the methods that have both. The methods disagree on it if two put it in opposite orders, each by more than any stated margin, and it's otherwise too close to tell if one is within that margin. Signs are counted likewise. A percentage is null where the mean size is within the margin. Agreement between methods doesn't show that they're right.", "quantities": [{"quantity": "the wurtzite phase's gap, in eV", "methods_and_checks": ["DFT, from structures that the learned potential PET-MAD proposed. Each semilocal functional has its own relaxations, and any other method is a single point on those of r²SCAN+rVV10. A film is a bulk cell, strained from its own composition's stress-free wurtzite phase. The gap counts a defect's level. The nearest checks against measurements follow. The HSE06 gap, against AlScN, AlBN, AlYN and ZnMgO films: 12% off on 13 values (mark 10%); the changes are 39% off; 7 of 8 go the right way. This missed our marks."], "members": [{"member": "-3%", "r²SCAN+rVV10": 2.98, "r²SCAN": 3.02, "PBEsol": 2.6, "LDA": 2.54, "HSE06": 3.84}, {"member": "-2%", "r²SCAN+rVV10": 3.0, "r²SCAN": 3.04, "PBEsol": 2.63, "LDA": 2.56, "HSE06": 3.85}, {"member": "-1%", "r²SCAN+rVV10": 2.98, "r²SCAN": 3.01, "PBEsol": 2.6, "LDA": 2.54, "HSE06": 3.82}, {"member": "0%", "r²SCAN+rVV10": 2.94, "r²SCAN": 2.97, "PBEsol": 2.55, "LDA": 2.49, "HSE06": 3.77}, {"member": "1%", "r²SCAN+rVV10": 2.88, "r²SCAN": 2.92, "PBEsol": 2.49, "LDA": 2.44, "HSE06": 3.71}, {"member": "2%", "r²SCAN+rVV10": 2.82, "r²SCAN": 2.86, "PBEsol": 2.43, "LDA": 2.38, "HSE06": 3.65}, {"member": "3%", "r²SCAN+rVV10": 2.76, "r²SCAN": 2.79, "PBEsol": 2.37, "LDA": 2.32, "HSE06": 3.58}], "agreement": {"margin": 0.03, "all methods": {"on_each_member's_sign": {"agree": 7, "disagree": 0}, "on_each_pair's_order": {"agree": 18, "disagree": 0, "too_close_to_tell": 3}}, "r²SCAN against r²SCAN+rVV10": {"on_each_member's_sign": {"agree": 7, "disagree": 0}, "on_each_pair's_order": {"agree": 18, "disagree": 0, "too_close_to_tell": 3}, "mean_difference": 0.0357, "mean_absolute_difference_as_percent_of_the_mean_size": 1.2, "mean_absolute_difference_in_changes_between_members_as_percent_of_their_mean_size": 5.3}, "PBEsol against r²SCAN+rVV10": {"on_each_member's_sign": {"agree": 7, "disagree": 0}, "on_each_pair's_order": {"agree": 18, "disagree": 0, "too_close_to_tell": 3}, "mean_difference": -0.384, "mean_absolute_difference_as_percent_of_the_mean_size": 13.2, "mean_absolute_difference_in_changes_between_members_as_percent_of_their_mean_size": 7.9}, "LDA against r²SCAN+rVV10": {"on_each_member's_sign": {"agree": 7, "disagree": 0}, "on_each_pair's_order": {"agree": 18, "disagree": 0, "too_close_to_tell": 3}, "mean_difference": -0.441, "mean_absolute_difference_as_percent_of_the_mean_size": 15.2, "mean_absolute_difference_in_changes_between_members_as_percent_of_their_mean_size": 2.6}, "HSE06 against r²SCAN+rVV10": {"on_each_member's_sign": {"agree": 7, "disagree": 0}, "on_each_pair's_order": {"agree": 18, "disagree": 0, "too_close_to_tell": 3}, "mean_difference": 0.837, "mean_absolute_difference_as_percent_of_the_mean_size": 28.8, "mean_absolute_difference_in_changes_between_members_as_percent_of_their_mean_size": 14.9}}}, {"quantity": "the barrier to uniform reversal by the layered hexagonal structure, in meV per formula unit", "methods_and_checks": ["DFT, from structures that the learned potential PET-MAD proposed. Each semilocal functional has its own relaxations, and any other method is a single point on those of r²SCAN+rVV10. A film is a bulk cell, strained from its own composition's stress-free wurtzite phase. A barrier is its top over the starting state, so it leaves out the larger climb from any lower structure on the way. Barriers have no measured values. The nearest checks against measurements follow, for r²SCAN+rVV10. The steepest slope of a uniform reversal's energy against its polarisation, in stress-free cells, against alloy films' coercive fields: 4.0 times as large on 9 values (mark 50%). This missed our marks. In clamped AlScN it's 6 times. Films switch by nuclei and moving walls. That slope's relative changes, against those of coercive fields: the changes are 39% off; 12 of 14 go the right way. This met our marks."], "members": [{"member": "-3%", "note": "Its own record lists a doubt. In LDA the band by the layered hexagonal structure settled on another way than in r²SCAN+rVV10, so its top (455.2 meV per formula unit) isn't counted as this route's barrier.", "r²SCAN+rVV10": 466.9, "r²SCAN": 459.7, "PBEsol": 442.6, "HSE06": 463.1}, {"member": "-2%", "note": "Its own record lists a doubt. In PBEsol the band by the layered hexagonal structure settled on another way than in r²SCAN+rVV10, so its top (420.0 meV per formula unit) isn't counted as this route's barrier. In LDA the band by the layered hexagonal structure settled on another way than in r²SCAN+rVV10, so its top (426.4 meV per formula unit) isn't counted as this route's barrier.", "r²SCAN+rVV10": 475.7, "r²SCAN": 471.1, "HSE06": 468.1}, {"member": "-1%", "note": "Its own record lists a doubt. In LDA the band by the layered hexagonal structure settled on another way than in r²SCAN+rVV10, so its top (360.7 meV per formula unit) isn't counted as this route's barrier.", "r²SCAN+rVV10": 409.6, "r²SCAN": 410.3, "PBEsol": 362.3, "HSE06": 402.9}, {"member": "0%", "r²SCAN+rVV10": 343.7, "r²SCAN": 347.3, "PBEsol": 296.5, "LDA": 302.4, "HSE06": 338.0}, {"member": "1%", "r²SCAN+rVV10": 282.7, "r²SCAN": 288.0, "PBEsol": 237.0, "LDA": 240.3, "HSE06": 278.1}, {"member": "2%", "r²SCAN+rVV10": 227.4, "r²SCAN": 233.8, "PBEsol": 183.8, "LDA": 185.0, "HSE06": 223.8}, {"member": "3%", "r²SCAN+rVV10": 177.5, "r²SCAN": 184.5, "PBEsol": 136.7, "LDA": 136.4, "HSE06": 174.8}], "agreement": {"margin": 2.0, "all methods": {"on_each_member's_sign": {"agree": 7, "disagree": 0}, "on_each_pair's_order": {"agree": 21, "disagree": 0}}, "r²SCAN against r²SCAN+rVV10": {"on_each_member's_sign": {"agree": 7, "disagree": 0}, "on_each_pair's_order": {"agree": 21, "disagree": 0}, "mean_difference": 1.6, "mean_absolute_difference_as_percent_of_the_mean_size": 1.5, "mean_absolute_difference_in_changes_between_members_as_percent_of_their_mean_size": 4.6}, "HSE06 against r²SCAN+rVV10": {"on_each_member's_sign": {"agree": 7, "disagree": 0}, "on_each_pair's_order": {"agree": 21, "disagree": 0}, "mean_difference": -4.96, "mean_absolute_difference_as_percent_of_the_mean_size": 1.5, "mean_absolute_difference_in_changes_between_members_as_percent_of_their_mean_size": 1.5}, "PBEsol against r²SCAN+rVV10": {"on_each_member's_sign": {"agree": 6, "disagree": 0}, "on_each_pair's_order": {"agree": 15, "disagree": 0}, "mean_difference": -41.5, "mean_absolute_difference_as_percent_of_the_mean_size": 13.0, "mean_absolute_difference_in_changes_between_members_as_percent_of_their_mean_size": 6.6}, "LDA against r²SCAN+rVV10": {"on_each_member's_sign": {"agree": 4, "disagree": 0}, "on_each_pair's_order": {"agree": 6, "disagree": 0}, "mean_difference": -41.8, "mean_absolute_difference_as_percent_of_the_mean_size": 16.2, "mean_absolute_difference_in_changes_between_members_as_percent_of_their_mean_size": 0.9}}}, {"quantity": "the barrier on the lowest free path found, in meV per formula unit", "methods_and_checks": ["DFT, from structures that the learned potential PET-MAD proposed. Each semilocal functional has its own relaxations, and any other method is a single point on those of r²SCAN+rVV10. A film is a bulk cell, strained from its own composition's stress-free wurtzite phase. A barrier is its top over the starting state, so it leaves out the larger climb from any lower structure on the way. On a free path the rows of atoms needn't reverse in step, so its barrier depends on the cell's size. The main method is r²SCAN+rVV10. The other methods have only the saddle that is highest in the main one. Barriers have no measured values. The nearest checks against measurements follow, for r²SCAN+rVV10. The steepest slope of a uniform reversal's energy against its polarisation, in stress-free cells, against alloy films' coercive fields: 4.0 times as large on 9 values (mark 50%). This missed our marks. In clamped AlScN it's 6 times. Films switch by nuclei and moving walls. That slope's relative changes, against those of coercive fields: the changes are 39% off; 12 of 14 go the right way. This met our marks."], "members": [{"member": "-3%", "r²SCAN+rVV10": 58.7, "r²SCAN": 54.5, "PBEsol": 57.2, "LDA": 60.2, "HSE06": 53.4}, {"member": "-2%", "r²SCAN+rVV10": 62.7, "r²SCAN": 59.8, "PBEsol": 57.1, "LDA": 60.7, "HSE06": 58.6}, {"member": "-1%", "r²SCAN+rVV10": 61.6, "r²SCAN": 58.7, "PBEsol": 55.8, "LDA": 59.5, "HSE06": 57.4}, {"member": "0%", "r²SCAN+rVV10": 62.7, "r²SCAN": 58.8, "PBEsol": 61.7, "LDA": 65.3, "HSE06": 58.4}, {"member": "1%", "r²SCAN+rVV10": 56.2, "r²SCAN": 53.4, "PBEsol": 53.0, "LDA": 55.6, "HSE06": 52.8}, {"member": "2%", "r²SCAN+rVV10": 50.4, "r²SCAN": 48.3, "PBEsol": 46.7, "LDA": 48.5, "HSE06": 47.6}, {"member": "3%", "r²SCAN+rVV10": 47.5, "r²SCAN": 46.2, "PBEsol": 42.9, "LDA": 43.7, "HSE06": 45.5}], "agreement": {"margin": 2.0, "all methods": {"on_each_member's_sign": {"agree": 7, "disagree": 0}, "on_each_pair's_order": {"agree": 15, "disagree": 0, "too_close_to_tell": 6}}, "r²SCAN against r²SCAN+rVV10": {"on_each_member's_sign": {"agree": 7, "disagree": 0}, "on_each_pair's_order": {"agree": 17, "disagree": 0, "too_close_to_tell": 4}, "mean_difference": -2.87, "mean_absolute_difference_as_percent_of_the_mean_size": 5.0, "mean_absolute_difference_in_changes_between_members_as_percent_of_their_mean_size": 16.4}, "PBEsol against r²SCAN+rVV10": {"on_each_member's_sign": {"agree": 7, "disagree": 0}, "on_each_pair's_order": {"agree": 16, "disagree": 0, "too_close_to_tell": 5}, "mean_difference": -3.63, "mean_absolute_difference_as_percent_of_the_mean_size": 6.4, "mean_absolute_difference_in_changes_between_members_as_percent_of_their_mean_size": 31.7}, "LDA against r²SCAN+rVV10": {"on_each_member's_sign": {"agree": 7, "disagree": 0}, "on_each_pair's_order": {"agree": 16, "disagree": 0, "too_close_to_tell": 5}, "mean_difference": -0.9, "mean_absolute_difference_as_percent_of_the_mean_size": 3.6, "mean_absolute_difference_in_changes_between_members_as_percent_of_their_mean_size": 36.8}, "HSE06 against r²SCAN+rVV10": {"on_each_member's_sign": {"agree": 7, "disagree": 0}, "on_each_pair's_order": {"agree": 17, "disagree": 0, "too_close_to_tell": 4}, "mean_difference": -3.73, "mean_absolute_difference_as_percent_of_the_mean_size": 6.5, "mean_absolute_difference_in_changes_between_members_as_percent_of_their_mean_size": 18.1}}}, {"quantity": "the polarisation that reverses by the layered hexagonal structure, in μC/cm²", "methods_and_checks": ["DFT, from structures that the learned potential PET-MAD proposed. Each semilocal functional has its own relaxations, and any other method is a single point on those of r²SCAN+rVV10. A film is a bulk cell, strained from its own composition's stress-free wurtzite phase. The nearest checks against measurements follow, for r²SCAN+rVV10. The polarisation, against the remanent one of AlScN, AlBN, AlYN, AlGdN, GaScN and ZnMgO films: 7% off on 15 values (mark 10%); the changes are 37% off; 6 of 6 go the right way. This met our marks."], "members": [{"member": "-3%", "r²SCAN+rVV10": 127.1, "r²SCAN": 126.9, "PBEsol": 126.3, "LDA": 128.1}, {"member": "-2%", "r²SCAN+rVV10": 121.7, "r²SCAN": 121.5, "PBEsol": 120.6, "LDA": 122.2}, {"member": "-1%", "r²SCAN+rVV10": 116.2, "r²SCAN": 116.2, "PBEsol": 114.9, "LDA": 116.2}, {"member": "0%", "r²SCAN+rVV10": 110.6, "r²SCAN": 110.8, "PBEsol": 109.0, "LDA": 110.1}, {"member": "1%", "r²SCAN+rVV10": 105.0, "r²SCAN": 105.3, "PBEsol": 102.9, "LDA": 103.8}, {"member": "2%", "r²SCAN+rVV10": 99.1, "r²SCAN": 99.6, "PBEsol": 96.3, "LDA": 96.9}, {"member": "3%", "r²SCAN+rVV10": 92.8, "r²SCAN": 93.6, "PBEsol": 89.1, "LDA": 89.3}], "agreement": {"margin": 0.3, "all methods": {"on_each_member's_sign": {"agree": 7, "disagree": 0}, "on_each_pair's_order": {"agree": 21, "disagree": 0}}, "r²SCAN against r²SCAN+rVV10": {"on_each_member's_sign": {"agree": 7, "disagree": 0}, "on_each_pair's_order": {"agree": 21, "disagree": 0}, "mean_difference": 0.2, "mean_absolute_difference_as_percent_of_the_mean_size": 0.3, "mean_absolute_difference_in_changes_between_members_as_percent_of_their_mean_size": 3.0}, "PBEsol against r²SCAN+rVV10": {"on_each_member's_sign": {"agree": 7, "disagree": 0}, "on_each_pair's_order": {"agree": 21, "disagree": 0}, "mean_difference": -1.91, "mean_absolute_difference_as_percent_of_the_mean_size": 1.7, "mean_absolute_difference_in_changes_between_members_as_percent_of_their_mean_size": 8.1}, "LDA against r²SCAN+rVV10": {"on_each_member's_sign": {"agree": 7, "disagree": 0}, "on_each_pair's_order": {"agree": 21, "disagree": 0}, "mean_difference": -0.843, "mean_absolute_difference_as_percent_of_the_mean_size": 1.2, "mean_absolute_difference_in_changes_between_members_as_percent_of_their_mean_size": 12.6}}}]}